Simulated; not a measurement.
{"formula": "La8N5", "space_group": "C2/m", "property": "plasma frequency and Fermi velocity", "method": {"name": "r²SCAN", "program": "The DFT code and BoltzTraP2 26.3.1", "known_error": "In our tests on 28 metals, its plasma frequencies missed the measured ones by 13% in the median and were mostly too high, most of all in the magnets Fe and FeSn, at 1.7 and 2.6 times the measured."}, "notes": ["BoltzTraP2 interpolated the bands from 1469 irreducible k-points. The sums over the Fermi surface are at 300 K, without spin–orbit coupling. The plasma frequency is Drude's, unscreened. All electrons are taken to have one mean free path λ, which isn't calculated. Correlations that make electrons heavier are left out.", "These are the figures of the magnetic order that is given, and can change much with that order."], "caution": "The crystal's structure or ground state is in some doubt; see the notes after the results.", "structure": {"cell": {"a": 12.74, "b": 7.327, "c": 9.005, "beta": 134.56}, "sites": [["La", "4i", 0.0218, 0, 0.7239], ["La", "4i", 0.4782, 0, 0.2882], ["La", "8j", 0.2121, 0.238, 0.2644], ["N", "2a", 0, 0, 0], ["N", "4h", 0, 0.2435, 0.5], ["N", "4i", 0.2532, 0, 0.5114]], "relaxed_in": "r²SCAN", "starting_structure": "a calculated one from the Alexandria database"}, "values": {"plasma_frequency_eV": 1.67, "rms_fermi_velocity_1e5_m_per_s": 1.91, "resistivity_times_mean_free_path_1e-16_ohm_m2": 37.6, "lowest_plasma_frequency_eV": 1.51, "highest_plasma_frequency_eV": 1.8, "resistivity_times_mean_free_path_along_best_axis_1e-16_ohm_m2": 31.7, "resistivity_times_mean_free_path_along_worst_axis_1e-16_ohm_m2": 49.8}, "ground_state": {"method": "r²SCAN", "program": "dft", "energy_above_hull_meV_per_atom": 57, "magnetic_order": "antiferromagnetic"}, "notes_on_the_results": {"notes": ["The plasma frequency is 1.80 eV along b, 1.67 at 7° from a and 1.51 at 7° from the normal to the ab plane, with a root mean square of 1.67. On their own k-mesh, these sums have 0.67 states per eV and atom at the Fermi level.", "The resistivity times λ is 31.7 × 10⁻¹⁶ Ω m² along b, 35.4 at 7° from a and 49.8 at 7° from the normal to the ab plane, with a harmonic mean of 37.6.", "The remaining notes are on the crystal's structure and ground state.", "Only some starts reach its moments, and DFT often gives such a metal moments that the real one lacks, so this one's may not be real."]}, "run_times": {"this_property": ["r²SCAN single point with band energies, 8 runs (13 atoms, 7×7×7 k-mesh, spin-polarised): from 2.5 min (bands at 78 k-points) to 4.4 min (bands at 553 k-points) on 16 vCPUs (AMD EPYC), summing to 29 min.", "BoltzTraP2, band interpolation and Boltzmann transport, 4 runs (13 atoms, 12 bands): from 4 s (553 irreducible k-points) to 11 s (1,469 irreducible k-points) on 4 vCPUs (AMD EPYC), summing to 25 s.", "Together these used 7.7 vCPU-hours."]}}